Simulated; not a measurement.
{"formula": "Rh4Zn3Ge", "space_group": "I4/mmm", "property": "Bader charges", "method": {"name": "r²SCAN, with Bader's analysis of the density", "program": "our DFT code", "known_error": "In our tests on over 100 crystals, our DFT code's and VASP's mean charges of an element differed by 0.01 e in the median, and by about 0.3 e at most, in perchlorates, where our DFT code's match a calculation with all the electrons."}, "notes": ["Sites are numbered by element in the order of the structure's list, and are given only where an element's atoms differ by 0.05 e or more.", "A Bader charge is not an oxidation state: in a salt it's usually smaller, and in an alloy it also counts how the atoms share the space.", "Our own script averages the atoms' charges, and gives any maximum of the density on a bond between two like atoms of a non-metal or metalloid to those atoms.", "Electrons between the atoms, as in an electride, count as an atom's unless the density has a maximum there."], "values": {"mean_charges_e": {"Rh": -0.49, "Zn": 0.5, "Ge": 0.48}, "charges_of_unlike_sites_e": {"Zn1": 0.55, "Zn2": 0.48}, "mean_basin_volumes_Å3": {"Rh": 15.9, "Zn": 10.3, "Ge": 12.0}}, "structure": {"cell": {"a": 4.222, "c": 11.953}, "sites": [["Rh", "8g", 0, 0.5, 0.1219], ["Zn", "2a", 0, 0, 0], ["Zn", "4e", 0, 0, 0.2467], ["Ge", "2b", 0, 0, 0.5]], "relaxed_in": "r²SCAN", "starting_structure": "a calculated one from the Alexandria database"}, "ground_state": {"method": "r²SCAN", "program": "our DFT code", "energy_above_hull_meV_per_atom": 8, "magnetic_order": "none"}, "notes_on_the_results": {"notes": ["The remaining notes are on the crystal's structure and ground state.", "The crystal lies 8 meV per atom above another structure of this formula, one built by analogy with a form of Rh₄Zn₃In, in space group R-3m."]}, "run_times": {"this_property": ["Our DFT code, r²SCAN single point with Bader charges (8 atoms, 864 k-points): 22 s on 4 vCPUs (AMD EPYC)."]}}